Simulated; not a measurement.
{"formula": "Sr2CuGe3", "space_group": "Fmmm", "property": "Bader charges", "method": {"name": "r²SCAN, with Bader's analysis of the density", "program": "our DFT code", "known_error": "In our tests on over 100 crystals, our DFT code's and VASP's mean charges of an element differed by 0.01 e in the median, and by about 0.3 e at most, in perchlorates, where our DFT code's match a calculation with all the electrons."}, "notes": ["Sites are numbered by element in the order of the structure's list, and are given only where an element's atoms differ by 0.05 e or more.", "A Bader charge is not an oxidation state: in a salt it's usually smaller, and in an alloy it also counts how the atoms share the space.", "Our own script averages the atoms' charges, and gives any maximum of the density on a bond between two like atoms of a non-metal or metalloid to those atoms.", "Electrons between the atoms, as in an electride, count as an atom's unless the density has a maximum there."], "structure": {"cell": {"a": 8.431, "b": 9.311, "c": 14.602}, "sites": [["Sr", "8f", 0.25, 0.25, 0.25], ["Sr", "8h", 0, 0.2432, 0], ["Cu", "8i", 0, 0, 0.3334], ["Ge", "8i", 0, 0, 0.1705], ["Ge", "16n", 0.2427, 0, 0.4151]], "relaxed_in": "r²SCAN", "starting_structure": "a calculated one, made by putting other elements into a structure from the Materials Project or the Crystallography Open Database and relaxing it with the learned potential PET-OMat"}, "values": {"mean_charges_e": {"Sr": 1.39, "Cu": -0.37, "Ge": -0.8}, "charges_of_unlike_sites_e": {"Ge1": -0.84, "Ge2": -0.78}, "mean_basin_volumes_Å3": {"Sr": 19.9, "Cu": 20.4, "Ge": 27.7}}, "ground_state": {"method": "r²SCAN", "program": "our DFT code", "energy_above_hull_meV_per_atom": 0, "magnetic_order": "none"}, "run_times": {"this_property": ["Our DFT code, r²SCAN single point with Bader charges (12 atoms, 360 k-points): 13 s on 16 vCPUs (AMD EPYC)."]}}